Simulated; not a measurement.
{"formula": "Rh5Ir3", "space_group": "Pmm2", "property": "Mössbauer parameters", "of": {"nucleus": "193Ir"}, "method": {"name": "r²SCAN", "program": "dft", "known_error": "These runs use's own PAW data, which differ from the ground state's."}, "notes": ["Spin–orbit coupling is left out, which can move the gradients at and beside Ir. In our tests it moved some heavy elements' by next to nothing, and Bi's in Bi₂Se₃ by over half.", "Where the asymmetry is near 1, the signs and Vzz's axis say little."], "caution": "Some of these results are doubtful; see the notes after them.", "values": {"sites": {"Ir1": {"isomer_shift_mm_per_s": 0.46, "quadrupole_splitting_mm_per_s": 0.18, "Vzz_1e21_V_per_m2": 1.03, "asymmetry": 0.91, "Vzz_axis": "along b (towards a neighbouring Rh)"}, "Ir2": {"isomer_shift_mm_per_s": 0.44, "quadrupole_splitting_mm_per_s": 0.25, "Vzz_1e21_V_per_m2": 1.47, "asymmetry": 0.72, "Vzz_axis": "at 30° to its shortest bond (to Rh)"}}, "mean_isomer_shift_mm_per_s": 0.45}, "structure": {"cell": {"a": 2.7, "b": 5.398, "c": 7.628}, "sites": [["Rh", "1a", 0, 0, -0.0006], ["Rh", "1a", 0, 0, 0.4973], ["Rh", "1b", 0, 0.5, 0], ["Rh", "2h", 0.5, 0.2508, 0.7478], ["Ir", "1b", 0, 0.5, 0.4976], ["Ir", "2h", 0.5, 0.2501, 0.249]], "relaxed_in": "r²SCAN", "starting_structure": "a calculated one from the Alexandria database"}, "ground_state": {"method": "r²SCAN", "program": "dft", "energy_above_hull_meV_per_atom": 9, "magnetic_order": "none"}, "notes_on_the_results": {"notes": ["The parameters are for atoms at rest. Velocities are for the γ ray of 73 keV. The splitting has the sign of eQVzz, for the ground level's tabulated quadrupole moment Q of +751 mb (Stone, IAEA, INDC(NDS)-0833, 2021). A site's number counts its element's sites in the structure's order.", "At Ir1, a coarser mesh of k-points changes the quadrupole splitting by 0.02 mm/s.", "At Ir2, a coarser mesh of k-points changes the quadrupole splitting by 0.02 mm/s.", "By Löwdin's projections in the DFT code, Ir1's d orbitals hold 7.82 electrons, and dxy + dx²−y² − (dxz + dyz)/2 − dz² is −0.03, with z along the axis of Vzz; Ir2's d orbitals hold 7.82 electrons, and dxy + dx²−y² − (dxz + dyz)/2 − dz² is −0.02, with z along the axis of Vzz. These counts move charge from anions to cations, so they compare only between sites with like neighbours, and to about 0.03 electron. A positive imbalance makes Vzz more positive, but uneven p orbitals, which aren't counted, often outweigh it.", "The isomer shift is against Ir metal, from the density at the nucleus by a straight line that is fitted to the measured shifts of 7 sites. So few sites make the known error itself unsure, and five of them are complex ions, which we calculated in salts of our own choice.", "The remaining notes are on the crystal's structure and ground state.", "Another structure of this formula, one from our own calculations in space group C2/m, lies 7 meV per atom below the crystal."]}, "run_times": {"this_property": ["r²SCAN single point with electric field gradients (8 atoms, 3,520 k-points): 4.5 min on 4 vCPUs (Intel Xeon).", "r²SCAN single point with electric field gradients on a coarser k-mesh as a check (8 atoms, 1,632 k-points): 1.9 min on 4 vCPUs (Intel Xeon).", "r²SCAN single point (8 atoms, 770 k-points): 1.8 min on 4 vCPUs (Intel Xeon).", "Together these used 33 vCPU-minutes."]}}